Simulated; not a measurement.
{"material": "amorphous SiO₂/largely crystalline HfO₂ with an oxide layer of 50% La and 50% Lu, at 3.6×10¹⁴ cations/cm²", "family": "thinner and thicker dipole layers between amorphous silica and largely crystalline hafnia", "design": {"dopant": "Lu", "codopant": "La", "share": 50, "cations": 4}, "added_cations_1e14_per_cm2": {"La": 1.81, "Lu": 1.81}, "method": "Learned potentials made this structure. NEP89 quenched the two films, and PET-MAD relaxed them, and then, with every mass set to 25 u, melted the middle of the stack at 5000 K, held it at 3200 K for 4.5 ps, cooled it to 1400 K in 9 ps and then to 100 K, and relaxed it. r²SCAN at 500 eV (PAW, Γ point, dipole correction) then relaxed it for up to 12 steps, towards 0.12 eV/Å. Atoms tagged 0 stayed where the potentials put them, and those tagged 2 moved as one body. The undoped stacks' and crystalline oxides' values were calculated beforehand in the DFT code, with the same PAW files. A threshold shift is the vacuum step of a blank, which is the same stack with a layer of HfO₂, less this stack's. The blank's layer has as many cations as this one. What HSE06 adds to the blank is taken from a blank with eight. No cell was tested for whether bonds still join the silica to the hafnia.", "check_against_measurements": "At this dose the method failed its check. With La, Al and Y, mean shifts from the blank were 0.165 V off, where predicting no shift gives 0.166, though the three came out in the measured order. From the stack with no layer, which wasn't the check's zero, they were 0.05 V off. The measured values were interpolated or scaled from other doses, and the other elements and quantities are unchecked at this one. Measured with La alone, in other stacks: −55 mV for each 10¹⁴/cm² (Suarez-Segovia et al., IEEE Electron Device Letters), and −0.35 V from a cap of unknown dose (Sato et al., VLSI Symposium 2008). No measured shift was compared for Lu.", "limits": "There is no silicon channel, gate metal or fixed charge, and the layer was put at the interface by hand. The potentials have no explicit long-range electrostatics. PET-MAD's energies favour large dipoles more than r²SCAN's do, so it probably exaggerates differences between layers. The slab's free faces can set its gap. The melt's height is fixed by an assumed volume for each oxide, which the added thickness mostly repeats.", "note": "This is one small glass. Its step scatters from glass to glass by 0.6 to 1.2 V, depending on the layer, so only the mean of many is a prediction. A state's shares are as the DFT code divides it among the atoms, and another division would give other shares.", "zero_of_the_shifts": "The blank only adds HfO₂ to HfO₂, which should shift nothing, yet its vacuum step lies 0.21 ± 0.05 V from that of the stack with no layer, for an unknown cause. So the zero of these shifts is unsure by about that much, and those from the blank were mostly more negative than the measured ones.", "threshold_shift_of_all_cells_V": {"mean": -0.319, "standard_error": 0.07, "cells": 128, "mean_from_the_stack_with_no_layer": -0.106}, "r2SCAN": {"vacuum_step_hafnia_less_silica_eV": -0.347, "slab_gap_eV": 4.087, "highest_filled_state_shares": {"O": 0.95, "Si": 0.0, "Hf": 0.04, "Lu": 0.0, "La": 0.0}, "lowest_empty_state_shares": {"O": 0.61, "Si": 0.34, "Hf": 0.0, "Lu": 0.01, "La": 0.04}, "threshold_shift_V": -1.075, "largest_force_left_eV_per_angstrom": 0.075, "dopants": {"La": {"effective_coordination_number": 4.08, "oxygen_bond_angstrom": 2.319, "share_of_its_oxygens_on_Si": 0.7, "share_of_its_oxygens_on_Hf": 0.4}, "Lu": {"effective_coordination_number": 5.25, "oxygen_bond_angstrom": 2.198, "share_of_its_oxygens_on_Si": 0.64, "share_of_its_oxygens_on_Hf": 0.64}}, "Si_O_Si_bridges": 42, "oxygens_on_one_Si": 12, "O_O_bonds": 0}, "HSE06_on_that_structure": {"vacuum_step_hafnia_less_silica_eV": -0.399, "slab_gap_eV": 5.035}, "structure_from_the_learned_potentials": {"cell_angstrom": [10.5, 10.5, 28.0], "elements": "O Si Si Si O O O Si O O O O O O O Si O O Si Si O O Si O O Si O O Si O Si O Si O Si O O O Si O O O O O Si Si O O O Si O O O O Si O O Si O O O O O Si O Si O Si Si Si O O O O Hf O O O Hf Hf O Hf O Hf Hf O O Hf O O O O Hf O O O O Hf Hf O O O Hf O O Hf O O O O Hf O Hf Hf O O Hf Hf Hf O O O O O O O O O Hf O O Hf Hf Hf Hf O O O O Hf O O O O O O O O Lu Lu La O O La", "tags": "0001010110010101001110110111000101111000000100001001010101111010110001011212121111122222121211121222222211212221121212112122121111212212112221111111111111", "positions_angstrom": [[7.743, 0.365, 5.589], [9.655, 6.299, 8.208], [7.18, 1.645, 6.464], [8.731, 7.294, 10.876], [1.966, 5.513, 5.791], [2.397, 3.4, 9.709], [10.245, 7.582, 7.423], [2.613, 9.844, 10.291], [0.316, 2.983, 13.406], [6.762, 8.245, 5.395], [7.498, 1.3, 8.042], [5.622, 7.935, 11.765], [8.402, 5.485, 7.558], [4.629, 4.935, 14.474], [0.429, 5.288, 8.13], [7.376, 2.178, 13.991], [3.124, 0.401, 6.816], [3.268, 7.054, 7.554], [0.085, 9.302, 11.954], [1.102, 4.398, 13.831], [8.76, 6.69, 12.38], [9.973, 4.476, 5.838], [5.876, 6.627, 10.86], [5.846, 5.263, 11.658], [5.882, 6.712, 7.382], [9.62, 6.978, 13.748], [4.147, 9.572, 10.59], [6.808, 9.954, 10.182], [1.796, 0.036, 7.686], [5.55, 1.588, 6.265], [4.544, 6.226, 8.14], [2.431, 0.945, 10.679], [3.195, 3.532, 8.232], [9.661, 6.576, 9.787], [10.083, 1.995, 12.378], [8.506, 2.132, 12.794], [8.812, 7.612, 15.0], [1.057, 1.199, 8.58], [6.973, 10.341, 8.591], [4.412, 6.795, 5.256], [4.245, 4.676, 7.758], [9.366, 8.758, 5.404], [4.045, 2.17, 8.341], [4.3, 0.844, 15.256], [7.913, 9.271, 5.984], [8.308, 4.665, 6.16], [7.144, 5.593, 5.357], [2.264, 9.379, 8.731], [1.468, 0.399, 15.053], [2.872, 6.86, 5.976], [5.365, 10.351, 8.233], [4.712, 6.478, 9.708], [7.734, 9.245, 7.633], [5.735, 10.271, 12.675], [6.051, 6.814, 5.77], [0.136, 2.319, 10.86], [7.751, 3.126, 6.134], [5.616, 9.511, 11.298], [1.514, 9.109, 11.244], [3.385, 9.201, 16.883], [0.059, 8.342, 13.297], [1.903, 3.441, 7.22], [7.298, 7.035, 10.184], [0.908, 4.65, 6.697], [0.042, 5.674, 13.976], [4.949, 5.985, 15.656], [0.64, 10.018, 6.715], [0.274, 8.526, 6.223], [4.538, 0.976, 7.383], [1.46, 2.028, 9.94], [1.712, 7.989, 5.586], [10.342, 0.335, 12.532], [8.635, 9.478, 16.962], [2.246, 5.786, 20.923], [10.159, 2.178, 18.618], [10.219, 2.291, 20.717], [2.223, 4.642, 12.706], [2.247, 9.286, 20.926], [4.679, 2.403, 18.658], [4.808, 5.799, 18.612], [3.683, 0.638, 18.494], [9.927, 5.796, 18.581], [8.881, 7.585, 18.606], [3.712, 9.285, 22.324], [6.377, 0.542, 21.222], [7.492, 2.293, 20.924], [4.964, 5.791, 20.739], [6.377, 7.54, 21.222], [0.826, 0.464, 19.118], [5.007, 0.539, 22.696], [1.103, 2.193, 17.188], [7.823, 4.042, 22.74], [10.062, 9.332, 18.634], [3.547, 4.212, 18.724], [0.863, 4.014, 19.037], [7.489, 9.292, 20.927], [6.14, 9.542, 16.93], [3.712, 2.285, 22.324], [8.969, 2.29, 22.304], [10.262, 7.541, 22.671], [7.821, 0.543, 22.739], [10.218, 5.79, 20.716], [3.711, 5.785, 22.321], [4.964, 9.291, 20.74], [0.894, 7.608, 19.124], [2.688, 0.711, 16.516], [2.564, 7.535, 22.74], [8.749, 2.146, 17.06], [2.564, 4.035, 22.739], [5.008, 7.537, 22.697], [1.133, 0.536, 21.204], [5.745, 5.024, 16.776], [2.133, 7.614, 17.483], [1.132, 4.035, 21.202], [5.844, 7.33, 15.474], [2.564, 0.535, 22.744], [7.566, 3.892, 17.263], [8.969, 5.789, 22.304], [1.996, 4.012, 17.249], [0.953, 5.887, 17.225], [10.263, 4.037, 22.672], [8.921, 3.998, 18.76], [10.26, 0.54, 22.672], [5.008, 4.039, 22.698], [6.171, 7.442, 18.584], [4.965, 2.292, 20.741], [6.124, 0.509, 19.108], [8.374, 5.749, 17.013], [4.743, 9.337, 18.478], [3.619, 7.558, 18.892], [2.247, 2.284, 20.926], [7.587, 7.65, 16.935], [1.132, 7.536, 21.202], [8.968, 9.29, 22.304], [7.438, 0.606, 17.526], [7.491, 5.791, 20.925], [9.339, 8.821, 11.031], [0.736, 9.029, 16.975], [7.822, 7.54, 22.738], [6.377, 4.041, 21.222], [10.218, 9.29, 20.717], [1.767, 4.132, 15.262], [8.827, 0.507, 18.969], [6.165, 4.101, 19.066], [5.875, 2.472, 13.382], [3.625, 6.221, 16.66], [7.392, 3.366, 15.143], [3.557, 2.673, 16.84], [5.63, 9.861, 14.723], [5.112, 2.934, 15.383], [10.026, 10.052, 15.108], [7.387, 0.734, 14.871], [6.122, 2.263, 17.214], [4.267, 3.907, 12.267]]}, "structure_after_r2SCAN": {"cell_angstrom": [10.5, 10.5, 28.0], "elements": "O Si Si Si O O O Si O O O O O O O Si O O Si Si O O Si O O Si O O Si O Si O Si O Si O O O Si O O O O O Si Si O O O Si O O O O Si O O Si O O O O O Si O Si O Si Si Si O O O O Hf O O O Hf Hf O Hf O Hf Hf O O Hf O O O O Hf O O O O Hf Hf O O O Hf O O Hf O O O O Hf O Hf Hf O O Hf Hf Hf O O O O O O O O O Hf O O Hf Hf Hf Hf O O O O Hf O O O O O O O O Lu Lu La O O La", "tags": "0001010110010101001110110111000101111000000100001001010101111010110001011212121111122222121211121222222211212221121212112122121111212212112221111111111111", "positions_angstrom": [[7.743, 0.365, 5.589], [9.655, 6.299, 8.208], [7.18, 1.645, 6.464], [8.788, 7.283, 10.874], [1.966, 5.513, 5.791], [2.419, 3.395, 9.698], [10.245, 7.582, 7.423], [2.69, 9.816, 10.274], [0.467, 2.853, 13.421], [6.762, 8.245, 5.395], [7.498, 1.3, 8.042], [5.655, 7.876, 11.749], [8.402, 5.485, 7.558], [4.893, 4.829, 14.385], [0.429, 5.288, 8.13], [7.581, 2.047, 13.916], [3.124, 0.401, 6.816], [3.268, 7.054, 7.554], [0.211, 9.222, 11.915], [1.281, 4.276, 13.761], [8.843, 6.649, 12.362], [9.973, 4.476, 5.838], [5.945, 6.603, 10.809], [5.992, 5.191, 11.506], [5.882, 6.712, 7.382], [9.792, 6.872, 13.684], [4.223, 9.561, 10.575], [6.852, 9.938, 10.169], [1.796, 0.036, 7.686], [5.55, 1.588, 6.265], [4.544, 6.226, 8.14], [2.493, 0.916, 10.635], [3.195, 3.532, 8.232], [9.699, 6.547, 9.784], [10.236, 1.908, 12.355], [8.66, 2.024, 12.687], [9.047, 7.5, 14.968], [1.057, 1.199, 8.58], [6.973, 10.341, 8.591], [4.412, 6.795, 5.256], [4.245, 4.676, 7.758], [9.366, 8.758, 5.404], [4.045, 2.17, 8.341], [4.606, 0.742, 15.255], [7.913, 9.271, 5.984], [8.308, 4.665, 6.16], [7.144, 5.593, 5.357], [2.264, 9.379, 8.731], [1.826, 0.264, 14.959], [2.872, 6.86, 5.976], [5.365, 10.351, 8.233], [4.743, 6.498, 9.693], [7.734, 9.245, 7.633], [5.855, 10.187, 12.677], [6.051, 6.814, 5.77], [0.212, 2.295, 10.844], [7.751, 3.126, 6.134], [5.682, 9.458, 11.297], [1.636, 9.025, 11.214], [3.749, 9.096, 16.793], [0.222, 8.232, 13.227], [1.903, 3.441, 7.22], [7.356, 7.089, 10.157], [0.908, 4.65, 6.697], [0.214, 5.559, 13.853], [5.248, 5.88, 15.56], [0.64, 10.018, 6.715], [0.274, 8.526, 6.223], [4.538, 0.976, 7.383], [1.519, 2.011, 9.928], [1.712, 7.989, 5.586], [10.531, 0.255, 12.494], [8.993, 9.394, 16.881], [2.637, 5.685, 20.811], [10.494, 2.079, 18.51], [10.61, 2.19, 20.604], [2.369, 4.465, 12.599], [2.638, 9.186, 20.814], [5.01, 2.314, 18.576], [5.158, 5.7, 18.521], [4.047, 0.534, 18.415], [10.267, 5.686, 18.486], [9.25, 7.493, 18.498], [4.104, 9.184, 22.211], [6.768, 0.442, 21.109], [7.883, 2.193, 20.812], [5.355, 5.691, 20.627], [6.768, 7.44, 21.11], [1.214, 0.358, 18.982], [5.398, 0.438, 22.584], [1.413, 2.101, 17.069], [8.214, 3.942, 22.628], [10.434, 9.242, 18.534], [3.895, 4.129, 18.644], [1.219, 3.919, 18.927], [7.88, 9.191, 20.814], [6.503, 9.402, 16.87], [4.103, 2.184, 22.211], [9.36, 2.19, 22.192], [10.653, 7.44, 22.559], [8.212, 0.443, 22.627], [10.609, 5.689, 20.604], [4.102, 5.685, 22.209], [5.355, 9.19, 20.628], [1.262, 7.525, 19.017], [2.991, 0.601, 16.474], [2.955, 7.434, 22.627], [9.079, 2.041, 16.954], [2.956, 3.935, 22.627], [5.399, 7.436, 22.584], [1.524, 0.435, 21.092], [6.06, 4.926, 16.668], [2.486, 7.514, 17.386], [1.524, 3.935, 21.089], [6.109, 7.237, 15.369], [2.955, 0.434, 22.632], [7.9, 3.788, 17.165], [9.36, 5.689, 22.192], [2.316, 3.926, 17.152], [1.279, 5.8, 17.133], [10.654, 3.936, 22.56], [9.276, 3.881, 18.654], [10.651, 0.44, 22.56], [5.399, 3.938, 22.585], [6.534, 7.336, 18.539], [5.356, 2.192, 20.628], [6.487, 0.395, 19.01], [8.697, 5.641, 16.946], [5.098, 9.228, 18.404], [3.973, 7.449, 18.796], [2.638, 2.184, 20.813], [7.942, 7.563, 16.878], [1.523, 7.436, 21.089], [9.359, 9.189, 22.192], [7.779, 0.506, 17.435], [7.882, 5.69, 20.812], [9.428, 8.797, 11.02], [1.096, 8.932, 16.86], [8.214, 7.439, 22.626], [6.768, 3.94, 21.11], [10.609, 9.19, 20.604], [1.994, 4.06, 15.173], [9.189, 0.415, 18.869], [6.529, 3.998, 18.952], [6.083, 2.358, 13.316], [3.928, 6.108, 16.558], [7.668, 3.242, 15.046], [3.851, 2.578, 16.781], [5.856, 9.691, 14.726], [5.394, 2.829, 15.333], [10.36, 9.974, 15.044], [7.632, 0.61, 14.785], [6.441, 2.159, 17.132], [4.462, 3.808, 12.223]]}, "run_times": ["melt and quench of 2 cells with the learned potential PET-MAD, 64 runs (154 atoms): 2,233 to 4,545 s each on 4 vCPUs (AMD EPYC, Intel Xeon).", "r²SCAN relaxation, 128 runs (154 atoms): 103 to 852 s each on 16 vCPUs (AMD EPYC, Intel Xeon).", "HSE06 single point, 4 runs (154 atoms): 422 to 694 s each on 16 vCPUs (AMD EPYC)."]}